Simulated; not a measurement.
{"formula": "Ca3MgIn12", "space_group": "P4/mmm", "property": "plasma frequency and Fermi velocity", "method": {"name": "r²SCAN", "program": "The DFT code and BoltzTraP2 26.3.1", "known_error": "In our tests on 28 metals, its plasma frequencies missed the measured ones by 13% in the median and were mostly too high, most of all in the magnets Fe and FeSn, at 1.7 and 2.6 times the measured."}, "notes": ["BoltzTraP2 interpolated the bands from 6322 irreducible k-points. The sums over the Fermi surface are at 300 K, without spin–orbit coupling. The plasma frequency is Drude's, unscreened. All electrons are taken to have one mean free path λ, which isn't calculated. Correlations that make electrons heavier are left out."], "values": {"plasma_frequency_eV": 6.4, "rms_fermi_velocity_1e5_m_per_s": 10.3, "resistivity_times_mean_free_path_1e-16_ohm_m2": 12.9, "lowest_plasma_frequency_eV": 5.34, "highest_plasma_frequency_eV": 6.87, "resistivity_times_mean_free_path_along_best_axis_1e-16_ohm_m2": 11.4, "resistivity_times_mean_free_path_along_worst_axis_1e-16_ohm_m2": 17.3}, "structure": {"cell": {"a": 4.663, "c": 18.652}, "sites": [["Ca", "1a", 0, 0, 0], ["Ca", "2g", 0, 0, 0.2548], ["Mg", "1b", 0, 0, 0.5], ["In", "1c", 0.5, 0.5, 0], ["In", "1d", 0.5, 0.5, 0.5], ["In", "2h", 0.5, 0.5, 0.2482], ["In", "4i", 0, 0.5, 0.1268], ["In", "4i", 0, 0.5, 0.382]], "relaxed_in": "r²SCAN", "starting_structure": "a calculated one from the Alexandria database"}, "ground_state": {"method": "r²SCAN", "program": "dft", "energy_above_hull_meV_per_atom": 27, "magnetic_order": "none"}, "notes_on_the_results": {"notes": ["The plasma frequency is 6.87 eV in the ab plane and 5.34 along c, with a root mean square of 6.40. On their own k-mesh, these sums have 0.38 states per eV and atom at the Fermi level.", "The resistivity times λ is 11.4 × 10⁻¹⁶ Ω m² in the ab plane and 17.3 along c, with a harmonic mean of 12.9."]}, "run_times": {"this_property": ["r²SCAN single point with band energies, 18 runs (16 atoms, 144 k-points): from 11 s (bands at 30 k-points) to 1.7 min (bands at 1,200 k-points) on 16 vCPUs (AMD EPYC), summing to 19 min.", "BoltzTraP2, band interpolation and Boltzmann transport, 6 runs (16 atoms): from 9 s (9 bands, 30 irreducible k-points) to 59 s (12 bands, 2,400 irreducible k-points) on 4 vCPUs (AMD EPYC), summing to 2.2 min.", "BoltzTraP2, band interpolation and Boltzmann transport (16 atoms, 12 bands, 6,322 irreducible k-points): 5.0 min on 32 vCPUs (AMD EPYC).", "Together these used 7.9 vCPU-hours."]}}